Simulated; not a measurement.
{"formula": "Na5GaGe2", "space_group": "P2_1/m", "property": "orbital make-up of the electronic states", "method": {"name": "r²SCAN, with Löwdin's projections of the states", "program": "our DFT code", "known_error": "In our tests on 61 crystals, our DFT code and VASP agreed within 0.05 eV on a centre and 1 point on a share nine times in ten, but another choice of orbitals often changes a share by 10 to 60% of itself, and typically moves a centre by 0.1 eV, or by 0.3 for an early metal's d and 0.7 for a metal's p."}, "notes": ["Our DFT code projects the states on free atoms' orbitals, made orthogonal by Löwdin's method, and our own script averages over energy, so counts and shares are approximate.", "A shell's centre is the mean energy of the middle 80% of its filled states, over all its element's atoms, and its marks are the means around their 10% and 90% points. Its count includes its share of the bonds, so a formally empty shell has one too.", "Energies are from the valence-band top, and states are counted down to −17 eV. A shell may have gaps between its marks, so its centre is a mean and needn't be a level. Weight in a distant band can pull a mark far out, and the centre too.", "The shares of the highest filled and the lowest empty state are means over any states that are degenerate with them. Those within 0.3 eV can differ, since a flatter band nearby can outweigh that state."], "caution": "Some of these results are doubtful; see the notes after them.", "values": {"filled_shells": {"Ga 4s": {"electrons_per_atom": 1.2, "centre_eV": -6.52, "lower_mark_eV": -8.9, "upper_mark_eV": -4.1}, "Ga 4p": {"electrons_per_atom": 2.3, "centre_eV": -2.74, "lower_mark_eV": -7.9, "upper_mark_eV": -1.0}, "Ge 4s": {"electrons_per_atom": 1.5, "centre_eV": -7.59, "lower_mark_eV": -8.9, "upper_mark_eV": -3.9}, "Ge 4p": {"electrons_per_atom": 3.6, "centre_eV": -1.3, "lower_mark_eV": -3.6, "upper_mark_eV": -0.3}}, "shares_within_0.3_eV_of_the_valence_band_top_percent": {"Ge 4p": 88, "Ga 4p": 2, "the rest": 9}, "shares_within_0.3_eV_of_the_conduction_band_bottom_percent": {"Ga 4p": 22, "Ge 4p": 19, "Ge 4s": 16, "the rest": 43}, "shares_of_the_highest_filled_state_percent": {"Ge 4p": 94, "Ga 4p": 1, "the rest": 5}, "shares_of_the_lowest_empty_state_percent": {"Ge 4s": 36, "Ge 4p": 6, "the rest": 59}}, "structure": {"cell": {"a": 5.586, "b": 9.226, "c": 8.24, "beta": 98.03}, "sites": [["Na", "2e", 0.0665, 0.25, 0.4828], ["Na", "4f", 0.1808, 0.573, 0.8853], ["Na", "4f", 0.4052, 0.5768, 0.3108], ["Ga", "2e", 0.3101, 0.25, 0.0947], ["Ge", "2e", 0.07, 0.25, 0.8396], ["Ge", "2e", 0.5398, 0.25, 0.3548]], "relaxed_in": "r²SCAN", "starting_structure": "a calculated one from the Materials Project"}, "ground_state": {"method": "r²SCAN", "program": "our DFT code", "energy_above_hull_meV_per_atom": 0, "magnetic_order": "none"}, "notes_on_the_results": {"notes": ["The rest of the states lies in shells that aren't named, such as most elements' outer s, or in no orbital, as between the atoms. At the conduction-band bottom it is so large that the named shells are a poor description. Most metals' empty p shells aren't projected on, so their neighbours' counts and shares take in part of that weight.", "The remaining notes are on the crystal's structure and ground state.", "In r²SCAN, a gap as narrow as this crystal's is often half the real one, or less."]}, "run_times": {"this_property": ["Our DFT code, r²SCAN single point with density of states (16 atoms, 96 k-points, 420-point k-mesh for the density of states): 41 s on 16 vCPUs (AMD EPYC)."]}}